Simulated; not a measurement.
{"formula": "Y2MgMnC", "space_group": "P4/mmm", "property": "orbital make-up of the electronic states", "method": {"name": "r²SCAN, with Löwdin's projections of the states", "program": "our DFT code", "known_error": "In our tests on 61 crystals, our DFT code and VASP agreed within 0.05 eV on a centre and 1 point on a share nine times in ten, but another choice of orbitals often changes a share by 10 to 60% of itself, and typically moves a centre by 0.1 eV, or by 0.3 for an early metal's d and 0.7 for a metal's p."}, "notes": ["Our DFT code projects the states on free atoms' orbitals, made orthogonal by Löwdin's method, and our own script averages over energy, so counts and shares are approximate.", "A shell's centre is the mean energy of the middle 80% of its filled states, over all its element's atoms, and its marks are the means around their 10% and 90% points. Its count includes its share of the bonds, so a formally empty shell has one too.", "Energies are from the Fermi level, and states are counted down to −12 eV, or −17 for Y 4d and C 2p. A shell may have gaps between its marks, so its centre is a mean and needn't be a level. Weight in a distant band can pull a mark far out, and the centre too.", "Densities of states are of both spins, and are converged to about 5%, except beside narrow peaks and in dips. Those at the Fermi level are averaged over about 0.1 eV, so beside a steep edge they take in its tail.", "The rest of the states lies in shells that aren't named, such as most elements' outer s, or in no orbital, as between the atoms. Most metals' empty p shells aren't projected on, so their neighbours' counts and shares take in part of that weight.", "The d shell of Y is wide enough to take in part of the neighbours' states, so its weight in the filled states and at the Fermi level can be too high.", "The remaining notes are on the crystal's structure and ground state.", "r²SCAN can give a metal moments that are too large, or that the real one lacks, and can choose the wrong order."], "structure": {"cell": {"a": 5.06, "c": 3.968}, "sites": [["Y", "2e", 0, 0.5, 0.5], ["Mg", "1a", 0, 0, 0], ["Mn", "1c", 0.5, 0.5, 0], ["C", "1d", 0.5, 0.5, 0.5]], "relaxed_in": "r²SCAN", "starting_structure": "a calculated one from the Alexandria database"}, "values": {"filled_shells": {"Y 4d": {"electrons_per_atom": 2.3, "centre_eV": -1.68, "lower_mark_eV": -5.1, "upper_mark_eV": -0.3}, "Mn 3d": {"electrons_per_atom": 5.5, "centre_eV": -2.76, "lower_mark_eV": -4.1, "upper_mark_eV": -0.9}, "C 2p": {"electrons_per_atom": 3.5, "centre_eV": -2.68, "lower_mark_eV": -4.4, "upper_mark_eV": -1.0}}, "states_at_the_fermi_level_per_eV_per_atom": 0.43, "mean_states_per_eV_per_atom_in_ranges_from_the_fermi_level": {"−1.5 to 0 eV": 0.69, "−0.3 to 0 eV": 0.59, "0 to 0.3 eV": 0.37, "0 to 1.5 eV": 0.54}, "shares_at_the_fermi_level_percent": {"Y 4d": 51, "Mn 3d": 16, "C 2p": 6, "the rest": 28}, "states_at_the_fermi_level_per_eV_per_atom_of_its_element": {"Y 4d": 0.55, "Mn 3d": 0.34, "C 2p": 0.12}}, "ground_state": {"method": "r²SCAN", "program": "our DFT code", "energy_above_hull_meV_per_atom": 5, "magnetic_order": "antiferromagnetic"}, "notes_on_the_results": {"notes": ["Within 1.5 eV of the Fermi level the density of states, per eV and atom and averaged over about 0.1 eV, is highest (0.87) at −0.95 eV. It stays above half of that from −1.73 to −0.03 eV, which reaches beyond those 1.5 eV. Within 1.5 eV of the Fermi level it is lowest (0.33) at +0.10 eV."]}, "run_times": {"this_property": ["Our DFT code, r²SCAN single point with density of states (10 atoms, 7×7×7 k-mesh, 13×13×13 k-mesh for the density of states, spin-polarised): 22 s on 16 vCPUs (AMD EPYC)."]}}